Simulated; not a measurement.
{"formula": "Ti3PdIn2", "space_group": "P4/mmm", "property": "magnetic moments under pressure", "method": {"name": "r²SCAN, from cells of slightly less and more volume with the shape and atoms relaxed, at 0 K", "program": "dft", "known_error": "In our tests of r²SCAN on three strongly magnetic metals, the net moment's fall with pressure was within 12% of the measured one in two of them, but three times too small in YFe₂, and in 29 crystals whose d ln m/d ln V was 1 or more, another meta-GGA found no magnetic order in half, and typically differed by a factor of two in the rest."}, "notes": ["The remaining notes are on the crystal's structure and ground state.", "r²SCAN can give a metal moments that are too large, or that the real one lacks, and can choose the wrong order."], "caution": "Some of these results are doubtful; see the notes after them.", "values": {"log_moment_slope_with_log_volume": 1.15, "hydrostatic_bulk_modulus_GPa": 110}, "structure": {"cell": {"a": 2.945, "c": 12.474}, "sites": [["Ti", "1a", 0, 0, 0], ["Ti", "2g", 0, 0, 0.3539], ["Pd", "1d", 0.5, 0.5, 0.5], ["In", "2h", 0.5, 0.5, 0.1764]], "relaxed_in": "r²SCAN", "starting_structure": "a calculated one from the Alexandria database"}, "ground_state": {"method": "r²SCAN", "program": "dft", "energy_above_hull_meV_per_atom": 19, "magnetic_order": "antiferromagnetic"}, "notes_on_the_results": {"notes": ["With 2% less and more volume (steps of 0.02 in ln V), and the shape and atoms relaxed, in the same magnetic order, the pressure changes by +2.31 and −2.10 GPa, which is a bulk modulus of 110 GPa. Each 1% of volume changes a by 0.35% and c by 0.30%.", "The integral of the spin density's size, which is 0.62 μB per atom, changes by −2.31% when squeezed and by +2.28% when stretched, so d ln m/d ln V is 1.15.", "Its elastic constants didn't settle whether the structure is mechanically stable, and these results are for it with its symmetry kept."]}, "run_times": {"this_property": ["r²SCAN relaxation in a fixed cell, 7 runs (12 atoms, 392 k-points, spin-polarised): from 19 s (1 step) to 45 s (3 steps) on 16 vCPUs, summing to 3.4 min."]}}